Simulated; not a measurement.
{"formula": "Tl2ThPuSe4", "space_group": "P2/m", "property": "plasma frequency and Fermi velocity", "method": {"name": "r²SCAN+rVV10", "program": "The DFT code and BoltzTraP2 26.3.1", "known_error": "In our tests on 28 metals, its plasma frequencies missed the measured ones by 13% in the median and were mostly too high, most of all in the magnets Fe and FeSn, at 1.7 and 2.6 times the measured."}, "notes": ["BoltzTraP2 interpolated the bands from 336 irreducible k-points. The sums over the Fermi surface are at 300 K, without spin–orbit coupling. The plasma frequency is Drude's, unscreened. All electrons are taken to have one mean free path λ, which isn't calculated. Correlations that make electrons heavier are left out.", "In reality an actinide's 5f bands are much changed by spin–orbit coupling and by correlation, which are left out, so these figures are only a rough guide wherever those bands reach the Fermi level.", "These are the figures of the magnetic order that is given, and can change much with that order.", "The remaining notes are on the crystal's structure and ground state.", "A partly filled 5f shell has several states in r²SCAN, and a calculation can end in one that is up to 0.1 eV per atom above the lowest, with another gap and another ranking of the magnetic orders. In our tests, r²SCAN's volumes for metals with moments on plutonium ran from 6% too small to 10% too large.", "The ground state's moments on plutonium are the spins alone, without the orbital moments that spin–orbit coupling brings. The real moments on plutonium, and their order, may be quite different, and in many such metals they vanish.", "DFT can miss strong correlation in the 5f bands of plutonium, so the real states at the Fermi level may be quite different.", "r²SCAN+rVV10 can give a metal moments that are too large, or that the real one lacks, and can choose the wrong order."], "caution": "Some of these results are doubtful; see the notes after them.", "structure": {"cell": {"a": 7.374, "b": 4.288, "c": 8.069, "beta": 107.77}, "sites": [["Tl", "1a", 0, 0, 0], ["Tl", "1e", 0.5, 0.5, 0], ["Th", "1f", 0, 0.5, 0.5], ["Pu", "1g", 0.5, 0, 0.5], ["Se", "2m", 0.2323, 0, 0.7123], ["Se", "2n", 0.2562, 0.5, 0.2883]], "relaxed_in": "r²SCAN+rVV10", "starting_structure": "a calculated one from the Alexandria database"}, "values": {"plasma_frequency_eV": 0.56, "rms_fermi_velocity_1e5_m_per_s": 1.3, "resistivity_times_mean_free_path_1e-16_ohm_m2": 252, "lowest_plasma_frequency_eV": 0.04, "highest_plasma_frequency_eV": 0.81, "resistivity_times_mean_free_path_along_best_axis_1e-16_ohm_m2": 121, "resistivity_times_mean_free_path_along_worst_axis_1e-16_ohm_m2": null}, "ground_state": {"method": "r²SCAN+rVV10", "program": "dft", "energy_above_hull_meV_per_atom": 74, "magnetic_order": "antiferromagnetic", "kind_of_order_is_decided_in_this_method": false}, "notes_on_the_results": {"notes": ["The plasma frequency is 0.81 eV along b, 0.51 along a and 0.04 normal to the ab plane, with a root mean square of 0.56. On their own k-mesh, these sums have 0.21 states per eV and atom at the Fermi level.", "The resistivity times λ is 121 × 10⁻¹⁶ Ω m² along b, 274 along a and 38000 normal to the ab plane, with a harmonic mean of 252. A product of over 999 isn't given as a value, since it is only rough, and the k-mesh's noise can make it far too low.", "A plasma frequency under 0.2 eV may be mostly the k-mesh's noise.", "In this method it has few carriers, whose number rests on a slight overlap of the bands, so these figures are only rough.", "The remaining notes are on the crystal's structure and ground state.", "The magnetic order is undecided, since the lowest states are too close to rank with confidence.", "Spin–orbit coupling takes the ground state's density of states at the Fermi level from 0.24 to 0.46 per eV per atom."]}, "run_times": {"this_property": ["r²SCAN+rVV10 single point with band energies, 5 runs (16 atoms, 180 k-points, spin-polarised): from 4.2 min (bands at 52 k-points) to 19 min (bands at 320 k-points) on 16 vCPUs (Intel Xeon), summing to 53 min.", "BoltzTraP2, band interpolation and Boltzmann transport, 3 runs (16 atoms, 16 bands): from 4 s (52 irreducible k-points) to 5 s (336 irreducible k-points) on 4 vCPUs (AMD EPYC), summing to 13 s.", "Together these used 14 vCPU-hours."]}}